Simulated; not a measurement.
{"formula": "CaCd2Sb2", "space_group": "P-3m1", "property": "phonon spectrum", "method": {"name": "harmonic phonons by finite displacements in r²SCAN+rVV10", "program": "The DFT code for the forces and phonopy 4.13 for the interpolation, with our own scripts for the force constants and sums", "known_error": "In our tests of r²SCAN on insulators without moments, the highest optical frequency at Γ, without any longitudinal shift, was typically 1.3% from the measured one (91 crystals) and the entropy at 298 K 1.2% (62), with nine in ten within about 6 and 4%, but one soft polar mode was 30% too low."}, "notes": ["The force constants are from frozen waves at 4 distinct wavevectors, on a superlattice that is at least 9 Å across.", "The LO–TO splitting is from Born charges and ε∞ found by perturbation theory with r²SCAN.", "The optical frequencies at Γ are without the shift of the longitudinal modes.", "On a superlattice under 10 Å across the displacements may be off by 5% or more, since it has few of the long waves on which they rest.", "The sums over the modes are given whether or not the crystal survives to each temperature, and leave out anharmonicity and thermal expansion.", "An instability between the calculated wavevectors could be missed, as could a weak one to a uniform strain.", "The Debye temperature is that of a Debye spectrum with the same mean frequency, and can lie far from the usual one, which rests on the sound waves.", "The dispersion's lines are in the reciprocal axes of the conventional cell, and run from Γ up to the wave that doubles the primitive cell. A point with * is interpolated, which is least sure for the lowest branches, and can make a real mode imaginary. At ζ = 0 the longitudinal modes have their shift for that direction. On a superlattice under 10 Å across, a low mode with * can be off by half or more, as one was in our test of HfVGe.", "The values leave out spin–orbit coupling.", "The remaining notes are on the crystal's structure and ground state.", "Without spin–orbit coupling, a narrow gap in r²SCAN+rVV10 of a compound of Sb, Te, Hg or Tl can be too wide as well as too narrow.", "With spin–orbit coupling a gap in r²SCAN+rVV10 is usually too narrow, so it needn't be nearer the real one than the gap without."], "values": {"has_imaginary_modes": false, "highest_frequency_cm-1": 195, "optical_frequencies_at_gamma_cm-1": [49, 49, 86, 116, 116, 120, 129, 139, 139, 150, 150, 171], "highest_longitudinal_frequency_at_gamma_cm-1": 194, "frequencies_at_zone_boundary_cm-1": {"A": [25, 25, 42, 42, 58, 86, 107, 121, 121, 130, 130, 148, 154, 154, 195], "L": [31, 31, 59, 61, 69, 88, 106, 112, 130, 141, 142, 143, 155, 156, 171], "M": [42, 43, 46, 52, 79, 81, 106, 120, 133, 134, 138, 142, 159, 159, 172]}, "dispersion_cm-1": {"(ζ, 0, 0)": {"ζ = 0": [0, 0, 0, 49, 49, 86, 115, 117, 120, 129, 139, 139, 150, 171, 184], "ζ = 1/8*": [18, 20, 37, 49, 54, 84, 111, 115, 120, 133, 137, 141, 153, 166, 183], "ζ = 1/4*": [31, 37, 49, 60, 64, 82, 107, 115, 120, 135, 136, 144, 157, 160, 179], "ζ = 3/8*": [39, 45, 46, 57, 73, 81, 113, 118, 121, 134, 137, 144, 159, 159, 175], "ζ = 1/2": [42, 43, 46, 52, 79, 81, 106, 120, 133, 134, 138, 142, 159, 159, 172]}, "(ζ, ζ, 0)": {"ζ = 0": [0, 0, 0, 49, 49, 86, 115, 117, 120, 129, 139, 139, 150, 171, 184], "ζ = 1/6*": [34, 45, 55, 61, 62, 81, 109, 111, 123, 135, 136, 147, 158, 159, 176], "ζ = 1/4*": [42, 49, 50, 69, 72, 76, 107, 120, 124, 136, 139, 147, 159, 160, 168], "ζ = 1/3*": [44, 44, 53, 72, 72, 77, 108, 127, 127, 134, 134, 149, 161, 162, 162], "ζ = 1/2": [42, 43, 46, 52, 79, 81, 106, 120, 133, 134, 138, 142, 159, 159, 172]}, "(0, 0, ζ)": {"ζ = 0": [0, 0, 0, 49, 49, 86, 115, 115, 129, 139, 139, 143, 150, 150, 194], "ζ = 1/8*": [9, 9, 19, 48, 48, 86, 116, 116, 126, 137, 137, 144, 151, 151, 194], "ζ = 1/4*": [17, 17, 38, 46, 46, 86, 118, 118, 119, 135, 135, 146, 152, 152, 195], "ζ = 3/8*": [23, 23, 44, 44, 52, 86, 111, 120, 120, 132, 132, 147, 153, 153, 195], "ζ = 1/2": [25, 25, 42, 42, 58, 86, 107, 121, 121, 130, 130, 148, 154, 154, 195]}}, "density_of_states": {"bin_width_cm-1": 10, "percent_of_modes": [0, 0, 1, 6, 8, 9, 4, 8, 3, 0, 5, 7, 7, 13, 7, 9, 7, 3, 1, 0]}, "mean_frequency_cm-1": 106, "mean_frequency_by_element_cm-1": {"Ca": 141, "Cd": 88, "Sb": 107}, "debye_temperature_of_the_mean_frequency_K": 204, "widest_gap_cm-1": 14, "branch_groups": [{"branches": 6, "range_cm-1": [0, 88], "kinetic_energy_percent": {"Cd": 62, "Sb": 35}}, {"branches": 9, "range_cm-1": [102, 195], "kinetic_energy_percent": {"Sb": 43, "Ca": 31, "Cd": 26}}], "zero_point_energy_meV_per_atom": 19.8, "vibrational_free_energy_meV_per_atom": {"50 K": 18, "100 K": 11, "200 K": -19, "298 K": -60, "600 K": -230, "1000 K": -516}, "vibrational_entropy_J_per_K_mol_atoms": {"50 K": 8.3, "100 K": 19.9, "200 K": 35.3, "298 K": 44.9, "600 K": 62.1, "1000 K": 74.8}, "isochoric_heat_capacity_J_per_K_mol_atoms": {"50 K": 12.7, "100 K": 20.2, "200 K": 23.6, "298 K": 24.3, "600 K": 24.8, "1000 K": 24.9}, "isochoric_specific_heat_at_298_K_J_per_g_K": 0.239, "mean_on_site_force_constant_N_per_m": {"Ca": 49, "Cd": 62, "Sb": 97}, "rms_displacement_along_one_axis_at_298_K_Å": {"Ca": 0.128, "Cd": 0.133, "Sb": 0.116}, "rms_displacement_along_one_axis_at_0_K_Å": {"Ca": 0.058, "Cd": 0.047, "Sb": 0.041}, "rms_displacement_by_axis_at_298_K_Å": {"Ca": {"c": 0.122, "perpendicular to c": 0.131}, "Cd": {"c": 0.141, "perpendicular to c": 0.129}, "Sb": {"c": 0.117, "perpendicular to c": 0.115}}}, "structure": {"cell": {"a": 4.656, "c": 7.568}, "sites": [["Ca", "1a", 0, 0, 0], ["Cd", "2d", "1/3", "2/3", 0.3706], ["Sb", "2d", "1/3", "2/3", 0.7633]], "relaxed_in": "r²SCAN+rVV10", "starting_structure": "a measured one from the Crystallography Open Database"}, "ground_state": {"method": "r²SCAN+rVV10", "program": "dft", "energy_above_hull_meV_per_atom": 0, "magnetic_order": "none"}, "notes_on_the_results": {"notes": ["The zone's boundary is listed only where a wave doubles the cell. The softest mode there has 51% of its kinetic energy on Sb and 40% on Cd, and moves the atoms mostly perpendicular to c."]}, "run_times": {"this_property": ["r²SCAN+rVV10 single point (5 atoms, 576 k-points): 16 s on 4 vCPUs (AMD EPYC).", "r²SCAN+rVV10 single point, 22 runs: from 15 s (5 atoms, 576 k-points) to 49 s (10 atoms, 288 k-points) on 16 vCPUs (AMD EPYC), summing to 10 min.", "r²SCAN DFPT permittivity and Born charges with their ground state (5 atoms, 320 k-points, further k-points of its own for the field's response): 33 s on 16 vCPUs (AMD EPYC).", "phonopy, phonon spectrum and thermal properties from given force constants (5 atoms): 2 s on 4 vCPUs (AMD EPYC).", "phonopy, phonon density of states from given force constants (5 atoms): 2 s on 4 vCPUs (AMD EPYC).", "phonopy, phonon dispersion from given force constants (5 atoms): 3 s on 4 vCPUs (AMD EPYC).", "Together these used 2.9 vCPU-hours."]}}